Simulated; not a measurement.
{"material": "PdSb on InAs(001)", "family": "metallic compounds on III–V and II–VI semiconductors", "design": {"semiconductor": "InAs", "face": "(001)", "contact": "PdSb"}, "name": "PdSb on InAs(001)", "semiconductor": "InAs", "semiconductor_face": "(001)", "contact": "PdSb", "contact_structure": "relaxed from COD 1538673", "contact_space_group": "P6_3/mmc", "spin": "none, so any magnetic order is left out", "terminating_element": null, "segregated_element": null, "method": "Periodic cells of alternating semiconductor and contact, each with two interfaces and its own orientation of the contact, which takes the strain. The learned potential PET-MAD chose each cell's endings and arrangement. Our DFT code then relaxed all but the semiconductor's middle in r²SCAN (PAW, 480 eV). A barrier joins r²SCAN's Fermi level to the bulk's HSE06 band edges through the electrostatic potential in that middle, with spin–orbit coupling in the valence edge. It and the interface energy are means of the cell's two interfaces. The interface energy is against the bulk semiconductor and the strained contact, whose strain energy is the learned potential's, at the chemical potentials given, which are in the middle of any range that is left free, and against the pure element for any added atoms. That with no reservoir has each cell at the potentials that favour it least, of those that the two crystals allow. A relaxation has settled once its forces are under 0.12 eV/Å and the next step promises under 0.03 eV, or once they are under 0.35 eV/Å and two steps have gained under 0.03 eV.", "check_against_measurements": {"summary": "This method failed its comparison with measurements on such contacts. Against 47 published barriers of cleanly laid contacts on III–V crystals, nearly all pure metals and two on an antimony-covered face, it was 0.30 eV off (root mean square), and 0.19 eV too low on average. The difference between two contacts on one crystal was 0.22 eV off, which is worse than the 0.17 eV of predicting none, though the difference between two semiconductors under one metal did beat that. These compounds, the ordered alloys and interface energies are unchecked. So these values are this method's, and aren't known to be a real contact's.", "properties": {}}, "notes": ["arsenic's chemical potential is against its layers as r²SCAN relaxed them, which lie much further apart than in grey arsenic", "every interface is clean and at 0 K; the search lets the outer 3 to 4 Å of each crystal mix, which for a reactive metal can take up most or all of the contact, as that may be only 11 Å thick", "the search is short and can miss the lowest arrangement, and the barriers have no image lowering or band bending", "the k-mesh is shifted to leave out the zone's centre, so states at a band's very edge aren't sampled; a negative barrier means that the Fermi level lies in the band, and its size is rough", "VASP supplied the band edges' small steps from the k-mesh to the true extrema, and the spin–orbit shift"], "caution": "Some of these results are doubtful; see the notes after them.", "electron_barrier_eV": -0.39, "hole_barrier_eV": 0.64, "hse06_band_gap_eV": 0.25, "interface_energy_J_per_m2": 0.67, "interface_energy_with_no_reservoir_J_per_m2": 1.02, "values_are": "means over the cells", "cells_without_a_result": 0, "barrier_standard_error_eV": 0.1, "barrier_standard_error_is": "from the 0.14 eV by which such a contact's cells usually scatter", "chemical_potentials_against_the_elements_eV": {"In": -0.39, "As": -0.39, "Pd": -0.44, "Sb": -0.44}, "cells": [{"contact_face": "(10-11)", "contact_strains_percent": [5.1, -2.9], "area_angstrom2": 111.9, "formula": "As48In55Pd41Sb40", "electron_barrier_eV": -0.46, "hole_barrier_eV": 0.71, "interface_energy_J_per_m2": 0.66, "k_mesh": [4, 2, 1], "largest_force_eV_per_angstrom": 0.066, "relaxation_settled": true, "thickest_mixed_layer_angstrom": 0.4, "contact_atoms": 81, "contact_atoms_over_3.6_angstrom_from_the_semiconductors": 56, "structure_from_the_learned_potential": {"lattice_angstrom": [[8.638, 0.0, 0.0], [0.0, 12.957, 0.0], [0.311, -4.185, 41.576]], "species": ["Pd", "Pd", "Pd", "Pd", "Sb", "Sb", "Sb", "Pd", "Sb", "Pd", "Pd", "Pd", "Sb", "Sb", "Sb", "Sb", "Pd", "Pd", "Pd", "Pd", "In", "In", "In", "Pd", "In", "In", "In", "In", "As", "As", "As", "As", "As", "As", "In", "In", "In", "In", "In", "In", "As", "As", "As", "As", "As", "As", "In", "In", "In", "In", "In", "In", "As", "As", "As", "As", "As", "As", "In", "In", "In", "In", "In", "In", "As", "As", "As", "As", "As", "As", "In", "In", "In", "In", "In", "In", "As", "As", "As", "As", "As", "As", "In", "In", "In", "In", "In", "In", "As", "As", "As", "As", "As", "As", "In", "In", "In", "In", "In", "In", "As", "As", "As", "As", "As", "As", "In", "In", "In", "In", "In", "In", "As", "As", "As", "As", "As", "As", "In", "In", "In", "In", "In", "In", "Sb", "Sb", "Pd", "Pd", "Sb", "Sb", "Sb", "Sb", "Pd", "Pd", "Sb", "Sb", "Pd", "Pd", "Pd", "Pd", "Sb", "Sb", "Pd", "Sb", "Pd", "Sb", "Pd", "Pd", "Sb", "Sb", "Sb", "Sb", "Pd", "Pd", "Pd", "Pd", "Sb", "Sb", "Sb", "Sb", "Pd", "Pd", "Pd", "Pd", "Sb", "Sb", "Sb", "Sb", "Pd", "Pd", "Pd", "Pd", "Sb", "Sb", "Sb", "Sb", "Pd", "Pd", "Pd", "Pd", "Sb", "Sb", "Sb", "Sb"], "cartesian_positions_angstrom": [[0.0, 6.916, -15.976], [4.319, 6.904, -15.964], [6.517, 0.434, -15.787], [2.119, 0.433, -15.787], [6.479, 2.906, -14.653], [2.174, 2.904, -14.652], [4.325, 9.189, -14.439], [0.008, 4.58, -14.592], [0.005, 9.21, -14.432], [4.326, 4.579, -14.52], [2.134, 10.989, -14.335], [6.52, 10.991, -14.337], [6.48, 6.293, -14.285], [2.167, 6.29, -14.282], [4.324, 12.651, -14.086], [0.008, 12.679, -13.997], [4.327, 2.192, -13.189], [0.004, 2.201, -13.13], [2.144, 8.571, -12.865], [6.497, 8.574, -12.863], [0.006, 4.687, -11.917], [2.441, 10.954, -11.623], [6.223, 10.963, -11.625], [4.325, 12.943, -11.464], [2.18, 2.005, -11.506], [6.468, 2.006, -11.502], [5.733, 6.397, -11.34], [2.928, 6.395, -11.349], [6.461, 8.691, -10.104], [2.178, 8.683, -10.108], [2.152, 4.24, -9.949], [6.489, 4.238, -9.942], [2.076, 12.899, -9.863], [6.558, 12.904, -9.852], [8.638, 8.639, -8.556], [4.318, 8.676, -8.483], [4.313, 12.916, -8.391], [4.317, 4.302, -8.339], [0.001, 4.362, -8.348], [0.001, 12.919, -8.218], [4.319, 2.119, -6.88], [4.32, 6.517, -6.915], [4.319, 10.775, -6.88], [0.001, 2.189, -6.858], [0.001, 6.545, -6.91], [0.001, 10.7, -6.872], [6.478, 10.797, -5.344], [6.478, 2.16, -5.344], [6.478, 6.478, -5.344], [2.16, 10.797, -5.344], [2.16, 2.16, -5.344], [2.16, 6.478, -5.344], [6.478, 0.0, -3.818], [6.478, 4.319, -3.818], [6.478, 8.638, -3.818], [2.16, 0.0, -3.818], [2.16, 4.319, -3.818], [2.16, 8.638, -3.818], [0.0, 8.638, -2.29], [0.0, 0.0, -2.29], [0.0, 4.319, -2.29], [4.319, 8.638, -2.29], [4.319, 0.0, -2.29], [4.319, 4.319, -2.29], [0.0, 10.797, -0.764], [0.0, 2.16, -0.764], [0.0, 6.478, -0.764], [4.319, 10.797, -0.764], [4.319, 2.16, -0.764], [4.319, 6.478, -0.764], [2.16, 6.478, 0.764], [2.16, 10.797, 0.764], [2.16, 2.16, 0.764], [6.478, 6.478, 0.764], [6.478, 10.797, 0.764], [6.478, 2.16, 0.764], [2.16, 8.638, 2.29], [2.16, 0.0, 2.29], [2.16, 4.319, 2.29], [6.478, 8.638, 2.29], [6.478, 0.0, 2.29], [6.478, 4.319, 2.29], [4.319, 4.319, 3.818], [4.319, 8.638, 3.818], [4.319, 0.0, 3.818], [0.0, 4.319, 3.818], [0.0, 8.638, 3.818], [0.0, 0.0, 3.818], [4.319, 6.478, 5.344], [4.319, 10.797, 5.344], [4.319, 2.16, 5.344], [0.0, 6.478, 5.344], [0.0, 10.797, 5.344], [0.0, 2.16, 5.344], [6.477, 2.2, 6.85], [6.478, 6.452, 6.874], [6.478, 10.802, 6.854], [2.158, 2.2, 6.85], [2.159, 6.452, 6.874], [2.158, 10.802, 6.854], [2.186, 0.032, 8.344], [6.505, 0.032, 8.344], [2.132, 8.63, 8.39], [6.451, 8.63, 8.39], [2.166, 4.307, 8.47], [6.485, 4.307, 8.469], [4.349, 0.062, 9.828], [0.03, 0.062, 9.828], [8.606, 8.622, 9.891], [4.288, 8.622, 9.891], [0.006, 4.266, 10.002], [4.326, 4.266, 10.002], [4.309, 10.844, 11.345], [8.628, 10.844, 11.345], [8.53, 6.488, 11.495], [4.211, 6.488, 11.495], [4.443, 2.084, 11.564], [0.125, 2.083, 11.564], [6.47, 11.465, 12.755], [2.151, 11.465, 12.755], [2.046, 6.477, 13.026], [6.365, 6.476, 13.026], [2.311, 1.786, 13.14], [6.63, 1.786, 13.14], [6.803, 4.169, 14.973], [2.484, 4.169, 14.973], [6.9, 12.681, 15.104], [2.582, 12.681, 15.104], [0.342, 10.771, 15.168], [4.66, 10.771, 15.167], [7.409, 8.007, 15.448], [3.09, 8.007, 15.447], [0.952, 6.373, 15.518], [5.271, 6.373, 15.518], [0.396, 1.237, 15.642], [4.714, 1.236, 15.646], [0.302, 3.78, 16.577], [4.621, 3.78, 16.577], [2.442, 10.344, 16.862], [6.76, 10.344, 16.862], [2.476, 12.765, 17.978], [6.795, 12.765, 17.978], [6.788, 7.867, 18.147], [0.312, 6.121, 18.069], [2.467, 7.867, 18.146], [4.631, 6.121, 18.069], [0.33, 1.51, 18.31], [4.648, 1.512, 18.315], [6.796, 3.282, 18.364], [2.477, 3.282, 18.364], [0.314, 9.653, 18.456], [4.633, 9.65, 18.455], [2.448, 5.619, 19.774], [6.766, 5.619, 19.774], [4.623, 12.073, 19.74], [0.304, 12.076, 19.744], [0.308, 1.555, 21.026], [4.627, 1.549, 21.034], [2.461, 8.006, 21.019], [6.78, 8.006, 21.02], [2.468, 3.294, 21.242], [6.785, 3.294, 21.242], [4.62, 9.73, 21.239], [0.301, 9.731, 21.238], [0.305, 5.007, 21.473], [4.624, 5.008, 21.477], [2.467, 11.47, 21.389], [6.78, 11.471, 21.389], [4.622, 7.405, 22.752], [0.303, 7.407, 22.746], [6.784, 0.93, 22.679], [2.468, 0.929, 22.678], [2.472, 3.363, 23.995], [6.794, 3.363, 23.994], [4.632, 9.768, 24.056], [0.313, 9.769, 24.072], [4.632, 5.121, 24.308], [0.313, 5.119, 24.301], [6.777, 11.501, 24.14], [2.488, 11.502, 24.14], [2.464, 6.831, 24.459], [6.795, 6.831, 24.459], [4.63, 0.313, 24.322], [0.311, 0.308, 24.281]]}, "structure_relaxed_in_r2scan": {"lattice_angstrom": [[8.638, 0.0, 0.0], [0.0, 12.957, 0.0], [0.3, -4.205, 41.553]], "species": ["Pd", "Pd", "Pd", "Pd", "Sb", "Sb", "Sb", "Pd", "Sb", "Pd", "Pd", "Pd", "Sb", "Sb", "Sb", "Sb", "Pd", "Pd", "Pd", "Pd", "In", "In", "In", "Pd", "In", "In", "In", "In", "As", "As", "As", "As", "As", "As", "In", "In", "In", "In", "In", "In", "As", "As", "As", "As", "As", "As", "In", "In", "In", "In", "In", "In", "As", "As", "As", "As", "As", "As", "In", "In", "In", "In", "In", "In", "As", "As", "As", "As", "As", "As", "In", "In", "In", "In", "In", "In", "As", "As", "As", "As", "As", "As", "In", "In", "In", "In", "In", "In", "As", "As", "As", "As", "As", "As", "In", "In", "In", "In", "In", "In", "As", "As", "As", "As", "As", "As", "In", "In", "In", "In", "In", "In", "As", "As", "As", "As", "As", "As", "In", "In", "In", "In", "In", "In", "Sb", "Sb", "Pd", "Pd", "Sb", "Sb", "Sb", "Sb", "Pd", "Pd", "Sb", "Sb", "Pd", "Pd", "Pd", "Pd", "Sb", "Sb", "Pd", "Sb", "Pd", "Sb", "Pd", "Pd", "Sb", "Sb", "Sb", "Sb", "Pd", "Pd", "Pd", "Pd", "Sb", "Sb", "Sb", "Sb", "Pd", "Pd", "Pd", "Pd", "Sb", "Sb", "Sb", "Sb", "Pd", "Pd", "Pd", "Pd", "Sb", "Sb", "Sb", "Sb", "Pd", "Pd", "Pd", "Pd", "Sb", "Sb", "Sb", "Sb"], "cartesian_positions_angstrom": [[0.004, 6.922, -15.952], [4.325, 6.909, -15.955], [6.525, 0.451, -15.76], [2.126, 0.45, -15.761], [6.471, 2.925, -14.676], [2.178, 2.927, -14.674], [4.327, 9.221, -14.469], [0.008, 4.565, -14.605], [0.004, 9.233, -14.424], [4.328, 4.586, -14.499], [2.127, 10.991, -14.35], [6.515, 10.991, -14.347], [6.476, 6.277, -14.314], [2.175, 6.274, -14.319], [4.323, 12.643, -14.115], [0.005, 12.665, -14.029], [4.323, 2.2, -13.196], [0.004, 2.199, -13.143], [2.144, 8.561, -12.876], [6.508, 8.564, -12.869], [0.0, 4.658, -11.94], [2.548, 10.925, -11.63], [6.097, 10.928, -11.626], [4.322, 12.935, -11.503], [2.184, 1.976, -11.518], [6.462, 1.977, -11.518], [5.718, 6.4, -11.359], [2.926, 6.402, -11.356], [6.471, 8.682, -10.1], [2.167, 8.683, -10.101], [2.164, 4.224, -9.948], [6.471, 4.225, -9.945], [2.061, 12.875, -9.858], [6.583, 12.877, -9.855], [8.638, 8.645, -8.567], [4.318, 8.687, -8.514], [4.32, 12.921, -8.421], [4.318, 4.319, -8.339], [-0.001, 4.365, -8.371], [0.003, 12.927, -8.224], [4.319, 2.125, -6.871], [4.319, 6.536, -6.897], [4.319, 10.778, -6.872], [0.0, 2.201, -6.843], [0.0, 6.545, -6.898], [0.0, 10.702, -6.854], [6.478, 10.797, -5.344], [6.478, 2.16, -5.344], [6.478, 6.478, -5.344], [2.16, 10.797, -5.344], [2.16, 2.16, -5.344], [2.16, 6.478, -5.344], [6.478, 0.0, -3.818], [6.478, 4.319, -3.818], [6.478, 8.638, -3.818], [2.16, 0.0, -3.818], [2.16, 4.319, -3.818], [2.16, 8.638, -3.818], [0.0, 8.638, -2.29], [0.0, 0.0, -2.29], [0.0, 4.319, -2.29], [4.319, 8.638, -2.29], [4.319, 0.0, -2.29], [4.319, 4.319, -2.29], [0.0, 10.797, -0.764], [0.0, 2.16, -0.764], [0.0, 6.478, -0.764], [4.319, 10.797, -0.764], [4.319, 2.16, -0.764], [4.319, 6.478, -0.764], [2.16, 6.478, 0.764], [2.16, 10.797, 0.764], [2.16, 2.16, 0.764], [6.478, 6.478, 0.764], [6.478, 10.797, 0.764], [6.478, 2.16, 0.764], [2.16, 8.638, 2.29], [2.16, 0.0, 2.29], [2.16, 4.319, 2.29], [6.478, 8.638, 2.29], [6.478, 0.0, 2.29], [6.478, 4.319, 2.29], [4.319, 4.319, 3.818], [4.319, 8.638, 3.818], [4.319, 0.0, 3.818], [0.0, 4.319, 3.818], [0.0, 8.638, 3.818], [0.0, 0.0, 3.818], [4.319, 6.478, 5.344], [4.319, 10.797, 5.344], [4.319, 2.16, 5.344], [0.0, 6.478, 5.344], [0.0, 10.797, 5.344], [0.0, 2.16, 5.344], [6.478, 2.198, 6.866], [6.48, 6.446, 6.886], [6.479, 10.804, 6.867], [2.159, 2.197, 6.866], [2.16, 6.446, 6.886], [2.16, 10.805, 6.866], [2.189, 0.029, 8.347], [6.508, 0.03, 8.347], [2.132, 8.63, 8.378], [6.45, 8.63, 8.379], [2.16, 4.308, 8.466], [6.48, 4.309, 8.467], [4.352, 0.065, 9.856], [0.033, 0.061, 9.858], [8.606, 8.608, 9.895], [4.287, 8.608, 9.896], [0.002, 4.252, 10.029], [4.319, 4.254, 10.029], [4.337, 10.828, 11.335], [8.656, 10.825, 11.34], [8.519, 6.491, 11.495], [4.195, 6.491, 11.496], [4.468, 2.083, 11.572], [0.149, 2.08, 11.572], [6.505, 11.416, 12.796], [2.189, 11.413, 12.799], [2.024, 6.463, 13.064], [6.346, 6.466, 13.052], [2.34, 1.829, 13.2], [6.66, 1.833, 13.2], [6.87, 4.207, 14.972], [2.544, 4.203, 14.97], [6.878, 12.691, 15.112], [2.564, 12.69, 15.116], [0.316, 10.791, 15.205], [4.633, 10.779, 15.2], [7.402, 8.01, 15.476], [3.091, 8.006, 15.472], [0.936, 6.369, 15.552], [5.257, 6.364, 15.53], [0.389, 1.223, 15.664], [4.708, 1.23, 15.668], [0.36, 3.762, 16.594], [4.678, 3.771, 16.587], [2.443, 10.348, 16.879], [6.76, 10.35, 16.875], [2.458, 12.76, 18.012], [6.769, 12.761, 18.011], [6.798, 7.858, 18.163], [0.313, 6.095, 18.124], [2.462, 7.856, 18.159], [4.628, 6.123, 18.102], [0.292, 1.529, 18.339], [4.613, 1.537, 18.339], [6.785, 3.298, 18.388], [2.469, 3.298, 18.388], [0.318, 9.646, 18.464], [4.638, 9.644, 18.455], [2.468, 5.633, 19.811], [6.782, 5.634, 19.809], [4.638, 12.086, 19.719], [0.324, 12.087, 19.719], [0.317, 1.56, 21.051], [4.635, 1.554, 21.058], [2.47, 8.037, 21.042], [6.783, 8.036, 21.046], [2.484, 3.285, 21.232], [6.809, 3.286, 21.236], [4.625, 9.76, 21.235], [0.31, 9.775, 21.232], [0.314, 4.998, 21.452], [4.634, 5.011, 21.444], [2.476, 11.464, 21.37], [6.784, 11.463, 21.363], [4.626, 7.414, 22.731], [0.308, 7.415, 22.705], [6.784, 0.918, 22.646], [2.467, 0.92, 22.648], [2.458, 3.368, 23.996], [6.784, 3.369, 23.994], [4.626, 9.782, 24.028], [0.308, 9.755, 24.079], [4.613, 5.102, 24.248], [0.296, 5.116, 24.273], [6.78, 11.484, 24.108], [2.47, 11.486, 24.115], [2.456, 6.842, 24.405], [6.79, 6.842, 24.405], [4.627, 0.309, 24.279], [0.306, 0.31, 24.23]]}}, {"contact_face": "(10-10)", "contact_strains_percent": [2.7, -6.0], "area_angstrom2": 111.9, "formula": "As48In55Pd42Sb33", "electron_barrier_eV": -0.33, "hole_barrier_eV": 0.58, "interface_energy_J_per_m2": 0.69, "k_mesh": [4, 2, 1], "largest_force_eV_per_angstrom": 0.062, "relaxation_settled": true, "thickest_mixed_layer_angstrom": 0.6, "contact_atoms": 75, "contact_atoms_over_3.6_angstrom_from_the_semiconductors": 45, "structure_from_the_learned_potential": {"lattice_angstrom": [[4.319, 8.638, 0.0], [-8.638, 8.638, 0.0], [3.51, 2.886, 39.331]], "species": ["Sb", "Sb", "Sb", "Sb", "Sb", "Pd", "Pd", "Pd", "Pd", "Pd", "Pd", "Pd", "Pd", "Pd", "Sb", "Sb", "Sb", "In", "Pd", "In", "Pd", "In", "In", "In", "In", "In", "As", "As", "As", "As", "As", "As", "In", "In", "In", "In", "In", "In", "As", "As", "As", "As", "As", "As", "In", "In", "In", "In", "In", "In", "As", "As", "As", "As", "As", "As", "In", "In", "In", "In", "In", "In", "As", "As", "As", "As", "As", "As", "In", "In", "In", "In", "In", "In", "As", "As", "As", "As", "As", "As", "In", "In", "In", "In", "In", "In", "As", "As", "As", "As", "As", "As", "In", "In", "In", "In", "In", "In", "As", "As", "As", "As", "As", "As", "In", "In", "In", "In", "In", "In", "As", "As", "As", "As", "As", "As", "In", "In", "Pd", "In", "In", "In", "In", "Pd", "Pd", "Pd", "Pd", "Pd", "Pd", "Pd", "Pd", "Pd", "Pd", "Sb", "Sb", "Sb", "Sb", "Sb", "Sb", "Sb", "Sb", "Sb", "Sb", "Pd", "Pd", "Pd", "Pd", "Pd", "Pd", "Pd", "Pd", "Pd", "Pd", "Sb", "Sb", "Sb", "Sb", "Sb", "Sb", "Sb", "Sb", "Sb", "Sb", "Pd", "Pd", "Pd", "Pd", "Pd", "Pd", "Pd", "Pd", "Pd", "Pd", "Sb", "Sb", "Sb", "Sb", "Sb"], "cartesian_positions_angstrom": [[0.032, 3.074, -15.182], [-6.028, 6.61, -15.172], [-2.651, 8.45, -15.242], [-5.366, 13.632, -15.068], [0.826, 9.962, -15.068], [-2.32, 3.583, -13.974], [-5.032, 8.857, -13.986], [-2.862, 13.144, -13.985], [-1.601, 10.593, -13.965], [-3.531, 6.244, -13.972], [-0.411, 7.814, -13.891], [0.834, 5.208, -13.847], [3.204, 9.598, -13.813], [-4.099, 15.714, -13.72], [-4.096, 11.02, -12.745], [-0.35, 12.698, -12.688], [-7.265, 9.24, -12.575], [2.003, 7.338, -12.504], [-5.341, 13.428, -12.352], [-1.374, 5.789, -12.313], [0.6, 10.026, -12.321], [1.153, 3.388, -11.72], [-4.145, 7.618, -11.74], [-3.023, 14.456, -11.453], [-1.525, 2.412, -11.332], [-1.834, 10.386, -11.065], [1.993, 8.712, -10.181], [-6.572, 8.147, -10.143], [2.345, 5.069, -9.942], [-2.01, 4.586, -9.941], [-2.21, 8.119, -9.867], [-2.125, 12.675, -9.729], [4.208, 8.603, -8.523], [0.146, 4.381, -8.44], [-4.203, 4.376, -8.423], [0.043, 8.608, -8.364], [-4.367, 12.91, -8.323], [-4.347, 8.601, -8.378], [0.027, 2.151, -6.977], [0.022, 6.476, -6.837], [0.015, 10.818, -6.916], [-4.336, 6.467, -6.846], [-4.352, 10.745, -6.866], [-4.318, 15.135, -6.88], [-6.478, 6.478, -5.344], [-6.478, 10.797, -5.344], [2.16, 6.478, -5.344], [-2.16, 2.16, -5.344], [-2.16, 6.478, -5.344], [-2.16, 10.797, -5.344], [-6.478, 8.638, -3.818], [-6.478, 12.957, -3.818], [2.16, 8.638, -3.818], [-2.16, 4.319, -3.818], [-2.16, 8.638, -3.818], [-2.16, 12.957, -3.818], [0.0, 12.957, -2.29], [-4.319, 8.638, -2.29], [-4.319, 12.957, -2.29], [-4.319, 17.276, -2.29], [0.0, 4.319, -2.29], [0.0, 8.638, -2.29], [-4.319, 6.478, -0.764], [-4.319, 10.797, -0.764], [-4.319, 15.116, -0.764], [0.0, 2.16, -0.764], [0.0, 6.478, -0.764], [0.0, 10.797, -0.764], [-2.16, 2.16, 0.764], [-2.16, 6.478, 0.764], [-2.16, 10.797, 0.764], [-2.16, 15.116, 0.764], [-6.478, 10.797, 0.764], [2.16, 6.478, 0.764], [-2.16, 4.319, 2.29], [-2.16, 8.638, 2.29], [-2.16, 12.957, 2.29], [-6.478, 8.638, 2.29], [-6.478, 12.957, 2.29], [2.16, 8.638, 2.29], [-4.319, 17.276, 3.818], [0.0, 4.319, 3.818], [0.0, 8.638, 3.818], [0.0, 12.957, 3.818], [-4.319, 8.638, 3.818], [-4.319, 12.957, 3.818], [0.0, 2.16, 5.344], [0.0, 6.478, 5.344], [0.0, 10.797, 5.344], [-4.319, 6.478, 5.344], [-4.319, 10.797, 5.344], [-4.319, 15.116, 5.344], [-2.152, 15.143, 6.884], [-6.476, 10.742, 6.863], [2.168, 6.428, 6.832], [2.148, 10.86, 6.832], [-2.164, 6.544, 6.864], [-2.168, 10.776, 6.885], [2.154, 8.643, 8.256], [-6.419, 12.905, 8.364], [-2.22, 4.379, 8.367], [-2.157, 12.96, 8.407], [-2.187, 8.647, 8.498], [-6.46, 8.634, 8.495], [-0.0, 4.324, 9.748], [0.093, 8.697, 9.857], [4.216, 8.59, 9.855], [-4.355, 4.364, 9.958], [-4.283, 12.932, 9.948], [-4.326, 8.648, 10.095], [-0.085, 6.464, 11.308], [0.069, 2.181, 11.307], [-4.913, 15.064, 11.354], [0.568, 10.858, 11.363], [-3.74, 10.919, 11.761], [-4.92, 6.372, 11.764], [-2.401, 6.572, 12.524], [-6.259, 10.718, 12.528], [-4.332, 8.644, 12.839], [-1.678, 3.012, 13.165], [1.652, 5.636, 13.168], [-0.994, 10.418, 13.353], [-3.362, 15.509, 13.348], [-5.303, 6.483, 14.386], [-3.377, 10.801, 14.385], [0.944, 3.287, 14.487], [-0.976, 5.364, 14.492], [-4.8, 13.331, 14.575], [0.447, 12.586, 14.572], [-1.903, 8.231, 14.657], [-6.77, 9.055, 14.659], [1.308, 9.821, 14.77], [2.982, 7.463, 14.78], [-2.178, 12.96, 15.512], [-0.467, 1.163, 15.67], [0.432, 7.483, 15.666], [-3.097, 6.172, 15.856], [-5.581, 11.108, 15.862], [-2.709, 9.633, 16.795], [-5.982, 7.648, 16.799], [-0.024, 4.328, 16.846], [0.805, 11.306, 16.88], [-5.158, 14.607, 16.886], [-6.306, 12.478, 18.138], [-0.268, 9.054, 17.968], [-2.814, 14.233, 18.113], [-1.11, 2.185, 18.143], [-3.64, 7.413, 18.224], [-5.04, 9.872, 18.24], [1.083, 6.468, 18.147], [-1.558, 11.706, 18.067], [-4.097, 16.866, 17.997], [-2.395, 4.796, 18.144], [-7.407, 10.347, 19.462], [-1.264, 6.915, 19.445], [-3.911, 12.076, 19.439], [2.142, 8.64, 19.364], [-4.79, 5.24, 19.445], [-4.338, 8.618, 20.592], [1.704, 5.155, 20.509], [-0.885, 10.37, 20.404], [-3.474, 15.557, 20.453], [-1.738, 3.472, 20.509], [-4.578, 13.358, 21.777], [1.482, 9.933, 21.74], [-5.477, 6.516, 21.915], [0.632, 3.0, 21.852], [-1.878, 8.226, 21.779], [-3.223, 10.796, 21.814], [2.828, 7.334, 21.774], [0.144, 12.534, 21.716], [-6.768, 9.083, 21.828], [-0.649, 5.598, 21.84], [-5.594, 11.148, 23.188], [0.487, 7.748, 23.074], [-2.215, 12.997, 23.086], [-0.512, 0.844, 23.138], [-3.046, 6.067, 23.041]]}, "structure_relaxed_in_r2scan": {"lattice_angstrom": [[4.319, 8.638, 0.0], [-8.638, 8.638, 0.0], [3.501, 2.891, 39.291]], "species": ["Sb", "Sb", "Sb", "Sb", "Sb", "Pd", "Pd", "Pd", "Pd", "Pd", "Pd", "Pd", "Pd", "Pd", "Sb", "Sb", "Sb", "In", "Pd", "In", "Pd", "In", "In", "In", "In", "In", "As", "As", "As", "As", "As", "As", "In", "In", "In", "In", "In", "In", "As", "As", "As", "As", "As", "As", "In", "In", "In", "In", "In", "In", "As", "As", "As", "As", "As", "As", "In", "In", "In", "In", "In", "In", "As", "As", "As", "As", "As", "As", "In", "In", "In", "In", "In", "In", "As", "As", "As", "As", "As", "As", "In", "In", "In", "In", "In", "In", "As", "As", "As", "As", "As", "As", "In", "In", "In", "In", "In", "In", "As", "As", "As", "As", "As", "As", "In", "In", "In", "In", "In", "In", "As", "As", "As", "As", "As", "As", "In", "In", "Pd", "In", "In", "In", "In", "Pd", "Pd", "Pd", "Pd", "Pd", "Pd", "Pd", "Pd", "Pd", "Pd", "Sb", "Sb", "Sb", "Sb", "Sb", "Sb", "Sb", "Sb", "Sb", "Sb", "Pd", "Pd", "Pd", "Pd", "Pd", "Pd", "Pd", "Pd", "Pd", "Pd", "Sb", "Sb", "Sb", "Sb", "Sb", "Sb", "Sb", "Sb", "Sb", "Sb", "Pd", "Pd", "Pd", "Pd", "Pd", "Pd", "Pd", "Pd", "Pd", "Pd", "Sb", "Sb", "Sb", "Sb", "Sb"], "cartesian_positions_angstrom": [[0.044, 3.088, -15.207], [-6.017, 6.626, -15.193], [-2.654, 8.452, -15.245], [-5.373, 13.653, -15.085], [0.842, 9.959, -15.081], [-2.297, 3.554, -13.979], [-5.038, 8.85, -13.986], [-2.858, 13.152, -14.011], [-1.582, 10.597, -13.987], [-3.506, 6.226, -14.002], [-0.411, 7.832, -13.882], [0.836, 5.208, -13.858], [3.214, 9.594, -13.84], [-4.092, 15.723, -13.734], [-4.088, 11.033, -12.775], [-0.323, 12.697, -12.728], [-7.272, 9.238, -12.582], [2.019, 7.363, -12.539], [-5.328, 13.479, -12.373], [-1.368, 5.786, -12.334], [0.596, 10.039, -12.332], [1.171, 3.397, -11.774], [-4.079, 7.614, -11.768], [-2.996, 14.465, -11.457], [-1.543, 2.426, -11.327], [-1.822, 10.394, -11.09], [1.984, 8.718, -10.182], [-6.588, 8.153, -10.142], [2.343, 5.053, -9.923], [-2.02, 4.601, -9.928], [-2.229, 8.158, -9.822], [-2.125, 12.665, -9.717], [4.203, 8.594, -8.532], [0.154, 4.376, -8.451], [-4.205, 4.367, -8.403], [0.042, 8.6, -8.377], [-4.369, 12.885, -8.33], [-4.394, 8.612, -8.385], [0.018, 2.148, -6.96], [0.02, 6.469, -6.833], [0.014, 10.805, -6.895], [-4.338, 6.474, -6.836], [-4.351, 10.741, -6.842], [-4.324, 15.124, -6.875], [-6.478, 6.478, -5.344], [-6.478, 10.797, -5.344], [2.16, 6.478, -5.344], [-2.16, 2.16, -5.344], [-2.16, 6.478, -5.344], [-2.16, 10.797, -5.344], [-6.478, 8.638, -3.818], [-6.478, 12.957, -3.818], [2.16, 8.638, -3.818], [-2.16, 4.319, -3.818], [-2.16, 8.638, -3.818], [-2.16, 12.957, -3.818], [0.0, 12.957, -2.29], [-4.319, 8.638, -2.29], [-4.319, 12.957, -2.29], [-4.319, 17.276, -2.29], [0.0, 4.319, -2.29], [0.0, 8.638, -2.29], [-4.319, 6.478, -0.764], [-4.319, 10.797, -0.764], [-4.319, 15.116, -0.764], [0.0, 2.16, -0.764], [0.0, 6.478, -0.764], [0.0, 10.797, -0.764], [-2.16, 2.16, 0.764], [-2.16, 6.478, 0.764], [-2.16, 10.797, 0.764], [-2.16, 15.116, 0.764], [-6.478, 10.797, 0.764], [2.16, 6.478, 0.764], [-2.16, 4.319, 2.29], [-2.16, 8.638, 2.29], [-2.16, 12.957, 2.29], [-6.478, 8.638, 2.29], [-6.478, 12.957, 2.29], [2.16, 8.638, 2.29], [-4.319, 17.276, 3.818], [0.0, 4.319, 3.818], [0.0, 8.638, 3.818], [0.0, 12.957, 3.818], [-4.319, 8.638, 3.818], [-4.319, 12.957, 3.818], [0.0, 2.16, 5.344], [0.0, 6.478, 5.344], [0.0, 10.797, 5.344], [-4.319, 6.478, 5.344], [-4.319, 10.797, 5.344], [-4.319, 15.116, 5.344], [-2.154, 15.133, 6.897], [-6.479, 10.744, 6.875], [2.168, 6.428, 6.846], [2.151, 10.852, 6.846], [-2.16, 6.538, 6.875], [-2.166, 10.786, 6.898], [2.158, 8.64, 8.261], [-6.421, 12.907, 8.37], [-2.212, 4.374, 8.368], [-2.16, 12.961, 8.42], [-2.179, 8.65, 8.49], [-6.464, 8.631, 8.49], [0.002, 4.321, 9.782], [0.1, 8.688, 9.886], [4.215, 8.597, 9.889], [-4.343, 4.355, 9.983], [-4.292, 12.94, 9.99], [-4.322, 8.645, 10.091], [-0.097, 6.469, 11.328], [0.078, 2.178, 11.336], [-4.913, 15.079, 11.375], [0.558, 10.845, 11.368], [-3.731, 10.91, 11.724], [-4.922, 6.385, 11.712], [-2.423, 6.484, 12.572], [-6.234, 10.767, 12.576], [-4.318, 8.646, 12.807], [-1.7, 3.009, 13.182], [1.653, 5.635, 13.191], [-0.969, 10.441, 13.414], [-3.375, 15.497, 13.408], [-5.277, 6.481, 14.356], [-3.387, 10.814, 14.374], [0.962, 3.314, 14.53], [-1.004, 5.322, 14.544], [-4.8, 13.32, 14.616], [0.444, 12.616, 14.621], [-1.912, 8.231, 14.683], [-6.764, 9.052, 14.693], [1.304, 9.815, 14.799], [2.982, 7.472, 14.789], [-2.178, 12.972, 15.531], [-0.461, 1.176, 15.679], [0.422, 7.477, 15.677], [-3.102, 6.194, 15.904], [-5.576, 11.099, 15.9], [-2.707, 9.642, 16.809], [-5.97, 7.623, 16.799], [-0.014, 4.318, 16.884], [0.801, 11.311, 16.908], [-5.152, 14.635, 16.907], [-6.298, 12.493, 18.143], [-0.26, 9.054, 17.95], [-2.809, 14.208, 18.106], [-1.127, 2.169, 18.166], [-3.647, 7.408, 18.238], [-5.051, 9.863, 18.23], [1.107, 6.482, 18.157], [-1.557, 11.71, 18.094], [-4.084, 16.877, 17.981], [-2.373, 4.798, 18.15], [-7.406, 10.346, 19.448], [-1.258, 6.94, 19.427], [-3.92, 12.077, 19.444], [2.148, 8.648, 19.377], [-4.786, 5.23, 19.462], [-4.34, 8.635, 20.577], [1.7, 5.18, 20.494], [-0.864, 10.342, 20.367], [-3.454, 15.529, 20.418], [-1.753, 3.479, 20.496], [-4.583, 13.357, 21.751], [1.46, 9.926, 21.737], [-5.451, 6.509, 21.909], [0.64, 3.02, 21.79], [-1.885, 8.221, 21.758], [-3.178, 10.811, 21.766], [2.857, 7.359, 21.731], [0.12, 12.518, 21.7], [-6.765, 9.068, 21.775], [-0.664, 5.606, 21.807], [-5.588, 11.116, 23.127], [0.501, 7.72, 23.03], [-2.23, 13.02, 23.076], [-0.507, 0.883, 23.092], [-3.041, 6.062, 23.02]]}}], "notes_on_the_results": {"notes": ["at electron barriers under 0.11 eV the Fermi level is inside r²SCAN's own conduction band, whose electrons may hold the barrier up", "the search could add or remove atoms at the chemical potentials given, as if from a reservoir, and the interface energy includes what that gained; had the two crystals been their only source, with pure elements left over, the same cells would give 1.02 J/m², or less if those elements reacted in turn"]}, "run_times": ["structure search with the learned potential PET-MAD, 2 runs (178 to 184 atoms): 846 to 967 s each on 16 vCPUs (AMD EPYC).", "r²SCAN relaxation in our DFT code, 2 runs (178 to 184 atoms): 251 to 293 s each on 60 vCPUs (Intel Xeon).", "r²SCAN single point in our DFT code (184 atoms): 651 s on 60 vCPUs (AMD EPYC).", "r²SCAN single point in our DFT code (178 atoms): 194 s on 60 vCPUs (Intel Xeon)."]}